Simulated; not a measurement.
{"formula": "ZrIrP", "space_group": "Pnma", "property": "band gap", "method": {"name": "HSE06, without phonons or spin–orbit coupling, but for the values that name the coupling", "program": "dft", "known_error": "In our tests HSE06 closed several narrow gaps, of up to 0.3 eV, and an optical one of 0.75 eV. A zero can also be false where the real crystal has a lower symmetry."}, "values": {"band_gap_eV": 0.0, "band_gap_with_spin_orbit_eV": 0.0}, "structure": {"cell": {"a": 6.528, "b": 3.829, "c": 7.38}, "sites": [["Zr", "4c", 0.0251, 0.25, 0.1776], ["Ir", "4c", 0.1437, 0.25, 0.5641], ["P", "4c", 0.2621, 0.25, 0.8776]], "relaxed_in": "r²SCAN", "starting_structure": "a calculated one, made by putting other elements into a structure from the Materials Project or the Crystallography Open Database and relaxing it with the learned potential PET-OMat"}, "ground_state": {"method": "r²SCAN", "program": "dft", "energy_above_hull_meV_per_atom": 0, "band_gap_eV": 0.0, "band_gap_with_spin_orbit_eV": 0.0, "magnetic_order": "none"}, "notes_on_the_results": {"notes": ["The valence and conduction bands overlap, by at least 0.32 eV.", "When HSE06 is made self-consistent with spin–orbit coupling, any gap is still under 0.05 eV."]}, "run_times": {"this_property": ["HSE06 single point with band energies (12 atoms, 108 k-points, bands at 9 k-points): 36 s on 16 vCPUs (AMD EPYC).", "HSE06+SOC single point with band energies (12 atoms, 108 k-points, bands at 2 k-points): 2.4 min on 32 vCPUs (AMD EPYC).", "Together these used 85 vCPU-minutes."]}}